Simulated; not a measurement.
{"formula": "UZrS4", "space_group": "C2/m", "property": "one free layer's structure and bands, and the energy to peel it off the crystal", "method": {"name": "r²SCAN+rVV10", "program": "dft", "known_error": "Layers with moments or a Hubbard U are all but untested against measurement, and in our tests of r²SCAN+rVV10 on others its exfoliation energies lay within the wide scatter of measurements for three crystals and 35% under the one measurement for a fourth, and of gapless layers only graphene has been compared, whose work function it put 0.3 eV too low."}, "notes": ["The layer's values leave out spin–orbit coupling.", "The free layer keeps the order of spins that it has within the crystal, and no other was tried.", "r²SCAN can give a metal moments that the real one lacks, so the layer's may be false, and so may the bands that it has with them.", "With f moments and little or no gap, the free layer can settle with other f orbitals filled than the crystal has, which isn't checked directly, and which probably made an exfoliation energy about 75% too large in one test.", "The shortest contact between the crystal's layers is S–S.", "The layer was relaxed with about 14 Å of vacuum between its images, keeping its symmetry, and wasn't tested for distortions or unstable vibrations. Its cell is converged to about 0.3% by its stress, with any steps made between relaxations in fixed cells.", "The space group and the ground state are the bulk crystal's, as are the sizes of the errors in the later notes, though their warnings about the method hold for the layer too.", "The remaining notes are on the crystal's structure and ground state.", "A partly filled 5f shell has several states in r²SCAN, and a calculation can end in one that is up to 0.1 eV per atom above the lowest, with another gap and another ranking of the magnetic orders.", "The ground state's moments on uranium are the spins alone, without the orbital moments that spin–orbit coupling brings. The real moments on uranium, and their order, may be quite different, or they may vanish.", "r²SCAN puts the filled 5f levels of uranium too high and the empty ones too low, which can close a gap, and then makes its magnetic order unreliable.", "r²SCAN+rVV10 can give a metal moments that are too large, or that the real one lacks, and can choose the wrong order."], "caution": "Some of these results are doubtful; see the notes after them.", "values": {"exfoliation_energy_meV_per_Å2": 15.7, "exfoliation_energy_meV_per_atom": 68, "exfoliation_energy_from_a_better_stacking_meV_per_Å2": 16.4, "layer_band_gap_eV": 0.0, "layer_states_at_fermi_level_per_eV_per_atom": 0.32, "layer_gap_of_one_spin_eV": 2.22, "layer_work_function_eV": 5.33, "layer_magnetic_order": "ferromagnetic", "layer_net_moment_μB_per_formula_unit": 2.0, "layer_thickness_between_outermost_nuclei_Å": 2.83, "layer_strain_when_freed_percent": -0.2, "layer_spacing_in_the_crystal_Å": 5.85, "shortest_contact_between_layers_Å": 3.74}, "structure": {"free_layer": {"layer_group_in_its_standard_setting": "p2/m11", "cell": {"a": 3.868, "b": 6.663, "gamma": 90.0}, "columns": ["element", "x", "y", "height_Å", "moment_within_its_sphere_μB"], "atoms": [["U", 0.0, 0.0, 0.0, 1.84], ["Zr", 0.5, 0.5, 0.0, 0.05], ["S", 0.5, 0.1808, -1.416, -0.06], ["S", 0.0, 0.656, -1.398, -0.04], ["S", 0.0, 0.344, 1.398, -0.04], ["S", 0.5, 0.8192, 1.416, -0.06]], "relaxed_in": "r²SCAN+rVV10"}, "bulk_crystal": {"cell": {"a": 11.935, "b": 3.876, "c": 6.674, "beta": 101.4}, "sites": [["U", "2a", 0, 0, 0], ["Zr", "2d", 0, 0.5, 0.5], ["S", "4i", 0.1188, 0, 0.3862], ["S", "4i", 0.3794, 0, 0.1384]], "relaxed_in": "r²SCAN+rVV10", "starting_structure": "a calculated one from the Alexandria database"}}, "ground_state": {"method": "r²SCAN+rVV10", "program": "dft", "energy_above_hull_meV_per_atom": 76, "magnetic_order": "ferromagnetic", "kind_of_order_is_decided_in_this_method": false}, "notes_on_the_results": {"notes": ["By an estimate from runs of rigid layers, the crystal would gain 0.7 meV/Å² by sliding its layers to another stacking.", "The layer is a half-metal, whose Fermi level lies in the gap of one spin.", "The remaining notes are on the crystal's structure and ground state.", "The magnetic order is undecided, since the lowest states are too close to rank with confidence."]}, "run_times": {"this_property": ["r²SCAN+rVV10 single point, 9 runs (6 atoms, spin-polarised): from 13 s (126 k-points, cell with vacuum) to 1.9 min (1,512 k-points) on 16 vCPUs (Intel Xeon), summing to 11 min.", "r²SCAN+rVV10 relaxation in a fixed cell, 4 runs (6 atoms, 126 k-points, spin-polarised, cell with vacuum, 4 steps): 28 to 31 s each on 16 vCPUs (Intel Xeon), summing to 1.9 min.", "r²SCAN+rVV10 single point with band energies, 2 runs (6 atoms, 126 k-points, spin-polarised, cell with vacuum): 23 s (bands at 35 k-points) and 27 s (bands at 169 k-points) on 16 vCPUs (Intel Xeon).", "Together these used 3.6 vCPU-hours."]}}